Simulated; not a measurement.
{"formula": "C12H16O4", "space_group": "P-1", "property": "relaxed structure and formation energy", "method": {"name": "r²SCAN+rVV10", "program": "dft", "known_error": "On molecular and organic crystals with hydrogen in our tests, none with a Hubbard U, it put 14 formation energies 0.1 eV per atom below their measured enthalpies, and made volumes 5% too small, on average. Its competing phases and elements may have used any of our builds. Put on one zero, their energies agreed within 0.13 meV per atom in nine of ten, but about one magnetic run in fifty ended in another state."}, "notes": ["The hull is built from a list of measured and predicted phases of these elements, in the same method. Most of those were relaxed by a learned potential and then loosely by DFT, which in a few left the potential's cell as it was.", "The formation energy leaves out zero-point energy, which matters with so much hydrogen.", "The cohesive energy is relative to free atoms, and not to free molecules.", "An organic compound can lie far above the hull and still keep, since its bonds change only over high barriers.", "The groups are judged by their atoms' distances, and leave out bonds to metals.", "A label such as C1 counts that element's sites, in the structure's order.", "The formation energy is relative to graphite, H₂ molecules and O₂ molecules.", "In a crystal of molecules, the gap in r²SCAN+rVV10 was typically 35 to 45% narrower than by G₀W₀ in our tests."], "structure": {"cell": {"a": 6.317, "b": 6.485, "c": 7.579, "alpha": 70.6, "beta": 76.05, "gamma": 67.42}, "sites": [["C", "2i", 0.0562, 0.2714, 0.3885], ["C", "2i", 0.1012, 0.218, 0.5824], ["C", "2i", 0.2523, 0.6151, 0.7939], ["C", "2i", 0.2993, 0.2176, 0.6163], ["C", "2i", 0.3579, 0.1876, 0.8035], ["C", "2i", 0.4397, 0.3812, 0.806], ["H", "2i", 0.0386, 0.8038, 0.3052], ["H", "2i", 0.1095, 0.606, 0.9068], ["H", "2i", 0.213, 0.1724, 0.9146], ["H", "2i", 0.3235, 0.7421, 0.7986], ["H", "2i", 0.4306, 0.2436, 0.4966], ["H", "2i", 0.4204, 0.6021, 0.3093], ["H", "2i", 0.5024, 0.0246, 0.8343], ["H", "2i", 0.5101, 0.3325, 0.9379], ["O", "2i", 0.1663, 0.7014, 0.6135], ["O", "2i", 0.1942, 0.2967, 0.2467]], "relaxed_in": "r²SCAN+rVV10", "before_relaxation": {"source": "a measured one from the Crystallography Open Database", "space_group": "P-1", "cell": {"a": 6.442, "b": 6.665, "c": 7.757, "alpha": 72.04, "beta": 77.66, "gamma": 68.41}, "sites": [["C", "2i", 0.0503, 0.2709, 0.3889], ["C", "2i", 0.0965, 0.2225, 0.5782], ["C", "2i", 0.2529, 0.6037, 0.7937], ["C", "2i", 0.2891, 0.2189, 0.6145], ["C", "2i", 0.3471, 0.1937, 0.7984], ["C", "2i", 0.4303, 0.3781, 0.8048], ["H", "2i", 0.027, 0.788, 0.333], ["H", "2i", 0.1302, 0.5914, 0.8893], ["H", "2i", 0.2154, 0.1932, 0.8866], ["H", "2i", 0.3163, 0.7063, 0.8114], ["H", "2i", 0.403, 0.236, 0.5155], ["H", "2i", 0.4523, 0.6077, 0.2953], ["H", "2i", 0.4627, 0.0508, 0.8339], ["H", "2i", 0.497, 0.3329, 0.9174], ["O", "2i", 0.169, 0.6885, 0.6167], ["O", "2i", 0.1857, 0.2824, 0.2559]]}}, "values": {"formation_energy_eV_per_atom": -0.297, "energy_above_hull_meV_per_atom": 183, "cohesive_energy_eV_per_atom": 4.71, "band_gap_eV": 4.08, "gap_is_direct": false, "least_direct_gap_eV": 4.09, "density_g_per_cm3": 1.39, "volume_Å3_per_atom": 8.38, "magnetic_order": "none", "covalent_groups_of_non_metals_per_formula_unit": {"C12H16O4": 1}, "dimensions_of_bonding": 0, "is_polar": false, "nearest_neighbours_Å": {"C–H": 1.09, "C–O": 1.22}, "neighbours": {"C1": "2 O at 1.22 and 1.35 Å and 1 C at 1.47 Å", "C2 and C4": "1 H at 1.09 Å and 2 C at 1.34 to 1.48 Å (C–C–C 121 to 126°)", "C3": "2 H at 1.09 Å (110° apart), 1 O at 1.45 Å and 1 C at 1.51 Å (O–C–C 110°)", "C5 and C6": "2 H at 1.09 to 1.10 Å (107 to 108° apart) and 2 C at 1.48 to 1.54 Å (C–C–C 113 to 115°)", "H1, H2, H3, H4, H5, H6, H7 and H8": "1 C at 1.09 to 1.10 Å", "O1": "2 C at 1.35 and 1.45 Å (118° apart)", "O2": "1 C at 1.22 Å"}, "lowest_mixture_of_other_formulas": [{"formula": "H2O", "space_group": "R-3", "share_of_atoms": 0.375, "formation_energy_eV_per_atom": -1.067, "structure_is_from": "the Materials Project"}, {"formula": "CH4", "space_group": "I-43m", "share_of_atoms": 0.312, "formation_energy_eV_per_atom": -0.258, "structure_is_from": "the Materials Project"}, {"formula": "C", "share_of_atoms": 0.312}], "energy_above_that_mixture_meV_per_atom": 183}, "measured": ["Measured at 301 K: a = 6.442 Å, b = 6.665 Å, c = 7.757 Å, α = 72.04°, β = 77.66° and γ = 68.41° (Samas et al., Acta Crystallographica E, 2006; COD 2208231). The relaxed volume is 8.4% smaller. In the measured cell, the relaxed fractional coordinates put every atom but H within 0.13 Å of its measured place, and every H within 0.26 Å. A measured place of H is often rough, above all where it was found with X-rays, which hardly see H and put it too near the atom that it is bonded to.", "Measured: volume 9.15 Å³/atom (301 K, diffraction).", "Measured: volume 8.88 Å³/atom (diffraction)."], "notes_on_the_results": {"notes": ["DFT reaches this structure both by itself and after a learned potential has taken the relaxation's first steps. No distortion of lower symmetry was looked for, except any that an order of spins or orbitals brings, so the crystal may be unstable against one.", "Its volume ends 8% smaller than in the measured structure from which it began. The calculation leaves out thermal and zero-point expansion.", "The strongest bonds, judged by their lengths, form separate C₁₂H₁₆O₄ groups, and the shortest contact between those is H–H at 2.24 Å. Between atoms other than H it is C–O at 3.15 Å.", "Another structure of this formula, a measured one (COD 2022053) in space group C2/m, made of separate C₆H₈O₂ molecules, lies 50 meV per atom below the crystal. That structure has a formation energy of −0.347 eV per atom and 8.0 Å³ per atom, and is listed with 32 atoms in its primitive cell. On its own mesh of k-points, that structure's gap is 3.4 eV in r²SCAN+rVV10.", "No moments survive from a start with parallel spins.", "The band gap is indirect, from a point near k = (0.3, 0.25, 0) to Γ. The least direct gap lies at Γ. Here k is in the reciprocal axes of the conventional cell."]}, "run_times": {"relaxation_and_ground_state": ["The learned potential PET-MAD, first guess at the structure, which DFT may not use (32 atoms): 31 s on 4 vCPUs (AMD EPYC).", "r²SCAN+rVV10 single point, 2 runs (32 atoms, 36 k-points, spin-polarised): 9 to 10 s each on 16 vCPUs (AMD EPYC).", "r²SCAN+rVV10 relaxation, 5 runs (32 atoms): from 7 s (48 k-points, 2 steps) to 20 s (36 k-points, 14 steps) on 16 vCPUs (AMD EPYC), summing to 64 s.", "r²SCAN+rVV10 single point with band energies, 3 runs (32 atoms, 48 k-points): from 6 s (bands at 22 k-points) to 9 s (bands at 155 k-points) on 16 vCPUs (AMD EPYC), summing to 23 s.", "Together these used 30 vCPU-minutes."]}}